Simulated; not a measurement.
{"formula": "Sr2BiPuO6", "space_group": "C2/m", "property": "magnetic ordering temperature, exchange couplings and magnons", "method": {"name": "r²SCAN+U (U = 1 eV on Pu) fit to collinear orders' energies, with a classical Monte Carlo", "program": "The DFT code and UppASD 6.0.2", "known_error": "Our tests had too few crystals with such spins to give its error."}, "notes": ["The couplings are from the energies of collinear orders, with the relaxed crystal held. 18 runs were made, in cells of up to 40 atoms. The k-meshes have 16 to 36 points.", "The Curie–Weiss temperature is much rougher than an ordering temperature, and can have the wrong sign where couplings compete.", "With the same couplings, quantum spins S would have mean-field and Curie–Weiss temperatures (S + 1)/S times as large as these classical ones.", "With a U the couplings and magnons may still be too strong. Classical spins order too low, which can hide that in the temperature.", "The remaining notes are on the crystal's structure and ground state.", "With spin–orbit coupling a gap in r²SCAN+U is usually too narrow, so it needn't be nearer the real one than the gap without.", "r²SCAN+U can choose the wrong magnetic order, or give one to a crystal that really has none."], "caution": "Some of these results are doubtful; see the notes after them.", "values": {"neel_temperature_K": null}, "structure": {"cell": {"a": 10.479, "b": 6.093, "c": 6.098, "beta": 125.03}, "sites": [["Sr", "4i", 0.2489, 0, 0.7254], ["Bi", "2a", 0, 0, 0], ["Pu", "2d", 0, 0.5, 0.5], ["O", "4i", 0.2641, 0, 0.1487], ["O", "8j", 0.0672, 0.2578, 0.3294]], "relaxed_in": "r²SCAN+U (U = 1 eV on Pu)", "starting_structure": "a calculated one, made by putting other elements into a structure from the Materials Project or the Crystallography Open Database and relaxing it with the learned potential PET-OMat"}, "ground_state": {"method": "r²SCAN+U", "program": "dft", "energy_above_hull_meV_per_atom": 59, "magnetic_order": "antiferromagnetic"}, "notes_on_the_results": {"notes": ["Because of the f moments of Pu, none of the figures below is given as a value.", "They are fitted to E = −Σ J e·e over pairs of unit vectors, so a positive J favours parallel spins. There are 6 couplings, out to 8.6 Å, which take in those of longer bonds. The fit misses the energies by 0.03 meV per spin, where those energies span 7.0 meV per spin. The spins are Pu 3.0 μB, by the orders' net moments. Spin–orbit coupling is left out, and the functional describes the f moments of Pu badly, so what follows may be far from the truth.", "The chief couplings in meV, each with the first atom's number of such neighbours and how their spins lie: Pu–Pu −0.04 (4 at 6.06 Å, parallel), −0.57 (2 at 6.10 Å, opposed), −0.46 (4 at 6.10 Å, opposed), +0.11 (2 at 6.10 Å, parallel), −0.63 (2 at 8.58 Å, opposed), −0.67 (4 at 8.62 Å, opposed).", "All of one atom's couplings add up to: Pu +7.00 meV. In such a sum each counts as positive where it favours this order. In the model, parallel spins lie 6.9 meV per spin above this order, with the structure held.", "In the model this order is stable against every small turn, so no spiral, canting or other order lies lower.", "In a classical Monte Carlo (UppASD) it orders at 23 K, against 27 K in mean field. The Curie–Weiss temperature is −27 K for these classical spins.", "Magnons, by UppASD's linear spin-wave theory without anisotropy: their band is 4.8 meV wide, and long waves travel at 3.5 km/s in the fastest direction and 2.8 in the slowest.", "The remaining notes are on the crystal's structure and ground state.", "The ground state's moments on plutonium are the spins alone, without the orbital moments that spin–orbit coupling brings. The real moments on plutonium, and their order, may be quite different, or they may vanish."]}, "run_times": {"this_property": ["r²SCAN+U single point, 6 runs (20 atoms, spin-polarised): from 89 s (36 k-points) to 2.1 min (32 k-points) on 4 vCPUs (Intel Xeon), summing to 10 min.", "r²SCAN+U single point, 12 runs (spin-polarised): from 41 s (20 atoms, 32 k-points) to 2.2 min (40 atoms, 16 k-points) on 16 vCPUs (Intel Xeon), summing to 14 min.", "UppASD, classical Heisenberg Monte Carlo temperature scan with the model's ground state and spin waves (2 spins and 18 couplings per cell, supercells of some thousands of spins): 26 s on 16 vCPUs (AMD EPYC).", "Together these used 4.6 vCPU-hours."]}}